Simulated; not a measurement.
{"formula": "SrCa8As6", "space_group": "R-3", "property": "electronic permittivity and Born charges", "method": {"name": "HSE06 perturbation theory, with the ions held, on the structure from r²SCAN+rVV10", "program": "dft", "known_error": "In our tests of HSE06 on 19 crystals without moments, the electronic permittivity was typically 2% from the measured one, and at worst 35% too low."}, "notes": ["The indices and the reflectance, at normal incidence, hold well below the gap and above the vibrations, and the polarisability is by Clausius and Mossotti's relation. A single permittivity is a mean over directions, and the single index and the reflectance follow from the mean electronic permittivity. The principal indices are listed lowest first, and the birefringence is their spread.", "Tensors have x along a and y in the plane of a and b, and a Born tensor is that of the atom at its site's listed position, with a row for each direction of the field. An element's sites are numbered in the structure's order.", "The structure's stability wasn't tested in HSE06.", "The remaining notes are on the crystal's structure and ground state.", "The gap in r²SCAN+rVV10 is typically 20 to 30% too narrow, by our tests."], "caution": "Some of these results are doubtful; see the notes after them.", "values": {"electronic_permittivity": 6.61, "refractive_index": 2.57, "principal_refractive_indices": [2.54, 2.54, 2.634], "birefringence": 0.094, "reflectance_below_the_gap": 0.194, "electronic_polarisability_Å3_per_formula_unit": 67.2, "electronic_permittivity_tensor": [[6.45, 0, 0], [0, 6.45, 0], [0, 0, 6.94]], "born_charges_e": [{"site": "Sr", "mean": 2.19, "tensor": [[2.44, 0, 0], [0, 2.44, 0], [0, 0, 1.7]]}, {"site": "Ca1", "mean": 2.22, "tensor": [[2.42, 0, 0], [0, 2.42, 0], [0, 0, 1.81]]}, {"site": "Ca2", "mean": 1.86, "tensor": [[1.76, -0.01, 0], [-0.01, 1.76, 0.02], [-0.01, 0, 2.06]]}, {"site": "As", "mean": -2.97, "tensor": [[-2.97, 0.01, 0], [0.01, -2.97, -0.01], [0.01, -0.01, -2.95]]}]}, "structure": {"cell": {"a": 8.282, "c": 21.805}, "sites": [["Sr", "3a", 0, 0, 0], ["Ca", "6c", 0, 0, 0.333], ["Ca", "18f", 0.0006, 0.335, 0.7816], ["As", "18f", 0.0008, 0.3375, 0.9224]], "relaxed_in": "r²SCAN+rVV10", "starting_structure": "a calculated one from the Alexandria database"}, "ground_state": {"method": "r²SCAN+rVV10", "program": "dft", "energy_above_hull_meV_per_atom": 20, "magnetic_order": "none"}, "notes_on_the_results": {"notes": ["Those differ slightly, which adds to the error of any difference between the runs, and can by itself fail a check.", "The field's k-mesh was a little too coarse. So HSE06's response is corrected by two thirds of the change that r²SCAN shows from that mesh to a converged one, since HSE06's electronic permittivity changed by about that share in our tests. Uncorrected, the mean electronic permittivity is 6.52."]}, "run_times": {"this_property": ["HSE06 single point (15 atoms, 16 k-points): 17 s on 16 vCPUs (AMD EPYC).", "HSE06 DFPT permittivity and Born charges with their ground state (15 atoms, 16 k-points): 10 min on 32 vCPUs (AMD EPYC).", "r²SCAN DFPT permittivity and Born charges with their ground state (15 atoms, 16 k-points): 82 s on 16 vCPUs (AMD EPYC).", "r²SCAN DFPT permittivity and Born charges with their ground state (15 atoms, 50 k-points, further k-points of its own for the field's response): 25 s on 16 vCPUs (AMD EPYC).", "Together these used 5.9 vCPU-hours."]}}